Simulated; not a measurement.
{"film": "amorphous In–Ga–Zn oxide (In:Ga:Zn = 3:1:2)", "defect": "one added H", "series": "Added H atoms in amorphous In–Ga–Zn oxide (In:Ga:Zn = 3:1:2), from site to site", "method": "Plane-wave PAW DFT in our DFT code, at the one k-point (¼, ¼, ¼) and at the film's own fixed lattice. r²SCAN found the structures, with the middle of a smooth cutoff at 330 eV in the searches and then at 540 eV. HSE06, DD-PBE0 and HISS are single points at those structures, at 510 eV. DD-PBE0 has 1/ε∞ = 0.26 of exact exchange, by the film's calculated ε∞, and HISS is a double range-separated hybrid. An even number of electrons was relaxed without spin, and then tested for a lower magnetic state in r²SCAN, but in the hybrids only at saddles with a narrow gap. \"HSE06, relaxed\" is no single point, but has each structure converged again in HSE06. At each charge DFT relaxed starting structures about the site, and for a full shell that stayed there a learned potential proposed more. The lowest form at the site was taken, which needn't be the lowest in the cell. Where hops were searched, it then settled, step by step, into any lower minimum that it reaches with its electrons kept, either over less than 0.2 eV or, if that minimum is no hop away, by a way no higher than its lowest hop. Values are for the settled form unless they say otherwise. H was searched throughout one sphere, of radius 3.5 Å about an O, so its forms lie at different places. At +1 it's a hydroxyl. At −1 it was searched as H⁻ on metal, and separately as a hydroxyl beside two electrons that metals trap within 4.2 Å of the H, and a level takes the lower of those in each method unless it says otherwise. That second search mostly began by drawing two metals together as the O between them made way. It had no learned potential, hops or settling, so how fast its form arises is unknown, and charge 0 wasn't started from it. A formation energy has the Fermi level at the conduction edge, counts O from ½O₂ and H from ½H₂ at rest, and has Kumagai and Oba's correction for a charge's images. A level (q/q′) is the Fermi level at which those charges tie. Levels are counted from the same method's conduction edge in the perfect cell, with its atoms at rest, so a negative one is in the gap and a positive one in the band. That edge is at Γ, from a 2×2×2 mesh. Electrons that spread over more than a quarter of the atoms are the band's, and give no value. Atoms' shares and charges, lengths and harmonic wavenumbers are r²SCAN's. A free energy adds the ideal gas and three modes for each atom that comes or goes, and no other change in the film's vibrations or edges. To see whether the glass itself had relaxed, each full shell's form was undone, with any missing O put back in the best of up to 25 holes. A form one hop away wasn't, and may include such a gain. It's the end of one of the lowest few hops, and others may end lower. In, Ga and Zn count as bonded to O within 2.65, 2.35 and 2.5 Å, and to H within 2.45, 2.2 and 2.25. A bond to O is broken or made if it passes that by 0.15 Å on both sides. Coordinates are in Å from the O, the vacant site, the H or the middle of two H.", "film's_making": "The film is modelled by 7 cubic, periodic and stoichiometric cells of 168 atoms, with no surface and no hydrogen of their own. A learned potential cooled each from a melt, at 10 K/ps from 1,900 to 700 K, at no pressure. 1 more of this film's cells was dropped for beginning to crystallise. r²SCAN relaxed the cells to zero pressure, though a cube keeps a shear stress of about 1 GPa, and aged them: it put a vacancy (neutral, and +2) or a proton at each O, or a hydride beside each metal atom, relaxed, undid that and relaxed again, and kept any form that was over 0.04 eV lower with no O–O or metal–metal bond. A wider search can still find lower ones. A sputtered or ALD film isn't made so, and its structure may differ.", "known_errors": "At 34 sites r²SCAN's search was repeated with twice the effort and another seed. Of their 60 forms, 49 kept their energy within 0.05 eV. Seven came out lower, by up to 0.4 eV (about 30% of r²SCAN's gap), and four higher, by up to 0.75. Forms in five compositions were relaxed again in cells eight times as large, in r²SCAN at the lower cutoff and with no new search. Some bare vacancies then gave their electrons to the band, and fell by 0.4 to 1.5 eV (30% of r²SCAN's gap or more), so the small cell can hold forms that a film wouldn't. They were all three neutral ones whose filled level lay within 0.3 eV of the conduction edge, three of 13 from there to 0.7, and seven of nine at +1 within 0.6, but none of 13 deeper forms. With electrons kept at the defect, 39 levels moved by 0.05 eV (root mean square; 4% of that gap), and 81 formation energies by 0.06, but 20 others, in which more than five atoms move over 0.5 Å, by 0.18 (15%). At the same structures, 16 r²SCAN levels differed in VASP by 0.04 eV, and 40 formation energies by 0.07 (root mean squares; 3 and 5% of the gap). From each method's conduction edge, 29 levels lay on average 0.57 eV higher in r²SCAN than in the RPA with G₀W₀'s edge, and 0.40 higher in HSE06 (19 and 14% of G₀W₀'s gap). DD-PBE0's and HISS's differed from the RPA's by 2 and 5% of it (root mean squares), though their gaps are 17% wider. Those tests were made before the hydroxyl was searched at −1. With about twice the starts its energy stayed within 0.05 eV at 17 of 24 sites, fell at six, by up to 0.3 eV (about 25% of r²SCAN's gap), and rose at one, by 0.4. A site then also starts from the whole cell's other minima, which lowered about one in eight, by a median of 0.3 eV and up to 1.2. Others may be missed by as much. In cells eight times as large, 20 forms with two electrons trapped beside one H were relaxed again too. Five of the nine whose filled level lay over r²SCAN's conduction edge or within 0.3 eV of it gave them to the band, but none of 11 deeper ones. With their electrons kept, their levels moved by 0.05 eV (root mean square; 3% of r²SCAN's gap). With the hydroxyl, 13 r²SCAN levels differed in VASP by 0.02 eV (2% of the gap), and 11 lay on average 0.57 eV over the RPA's, HSE06's 0.36 over, DD-PBE0's 0.04 under and HISS's 0.06 over (19, 12, 1 and 2% of G₀W₀'s gap). The correction for images puts its whole charge at the H, which by a model of two point charges lowers its level by about 0.02 eV.", "lab_check": "We found no measured thermodynamic level or formation energy of this defect in an amorphous film, so those and their trends with composition are unchecked. r²SCAN and HSE06 make H a shallow donor in crystalline ZnO, In₂O₃ and β-Ga₂O₃, as H or muonium is observed to be, while DD-PBE0 and HISS put its (+1/−1) level 0.3 eV under β-Ga₂O₃'s conduction edge. In dense amorphous InGaZnO₄ each method makes the lowest H⁺ stabler than the lowest H⁻ up to the conduction edge, in all eight cells, and in HSE06 no neutral atom was stable at any of 58 sites, as measured carriers and muons imply. A hydroxyl beside two trapped electrons, which was searched after that check, is stabler than the cell's lowest H⁺ at the edge in one of them in DD-PBE0 and HISS, and in none in r²SCAN or HSE06. With no bar set, H⁻'s filled level there (at the 50 or so sites where it stood out from the valence band) was on average 27% shallower in HSE06 than a measured state that grows with H but may be OH's, and 3 to 6% deeper in HISS and DD-PBE0. Five of hydrogen's harmonic wavenumbers in crystalline ZnO and In₂O₃ were 5.3% from measured ones in r²SCAN (root mean square, with the stretches' anharmonicity taken out), which just misses our bar of 5%. HSE06's gap of amorphous InGaZnO₄ is 21% under measured ones, and DD-PBE0's and HISS's are 8 to 9% over.", "cell": {"atoms": "In36 Ga12 Zn24 O96", "side_Å": 12.93, "film's_density_g/cm³": 6.19}, "site": "cell 4, site 139, an O that was chosen at random, apart from its cell's others", "cell's_gap_eV": {"r²SCAN": 1.07, "HSE06": 2.15, "DD-PBE0": 2.94, "HISS": 3.04, "HSE06, relaxed": 2.22}, "calculated_static_permittivity_in_the_correction": 13.9, "charges": [{"charge": "+1", "starting_structures": "54, of which 13 went to another place or bonding", "hydrogen_is": "a hydroxyl", "hydrogen": [{"nearest_O_Å": 1.008, "next_O_Å": 1.54, "between_those_O_Å": 2.52, "nearest_O's_metals": "In at 2.12 Å (5 O), In at 2.23 Å (5 O)", "Bader_charge_e": 0.62}], "from_the_chosen_site_Å": 3.32, "film's_change": {"furthest_move": "Zn by 1.04 Å", "move_over_0.5_Å": "1 Zn, 2 In and 2 O", "bonds_broken": "2 In–O and 2 Zn–O", "bonds_made": "3 In–O and 1 Zn–O"}, "atoms_within_3.5_Å_xyz": "H 0.00 0.00 0.00; O 0.79 -0.51 -0.35; O -1.22 0.42 0.84; Zn -0.15 -0.64 2.15; In -0.24 -1.46 -2.10; In 2.35 0.72 -1.10; In -0.63 2.28 1.47; O -2.19 -1.57 -1.36; In -2.99 -0.55 0.58; O 0.36 1.06 2.93; O 1.27 -0.22 -2.98; O -1.33 2.93 -0.46; O -1.64 -1.89 2.38; O 1.21 -1.91 2.66", "H's_wavenumbers_cm⁻¹": [2832, 1159, 1044], "formation_energy_eV": {"r²SCAN": -1.03, "HSE06": -0.91, "DD-PBE0": -0.57, "HISS": -0.57, "HSE06, relaxed": -0.88}, "of_which_the_images'_correction_in_r²SCAN_eV": 0.07, "to_add_for_a_free_energy_eV": {"for its H, against 0.05 bar of H₂": {"100 °C": 0.43}}}, {"charge": "0", "searched_without": "any start from the hydroxyl beside trapped electrons, which with one electron may be a form too, and the lowest", "starting_structures": "2, of which 2 gave electrons to the conduction band", "no_form": "r²SCAN found none here, and the hybrids weren't tried."}, {"charge": "−1", "searched_as": "H⁻ on metal", "starting_structures": "45, of which 10 went to another place or bonding and 8 gave electrons to the conduction band", "hydrogen_is": "H on metal", "hydrogen": [{"nearest_O_Å": 2.351, "its_metals": "In at 1.78 Å (5 O), Ga at 2.16 Å (4 O)", "Bader_charge_e": -0.44}], "from_the_chosen_site_Å": 3.23, "film's_change": {"furthest_move": "Ga by 0.34 Å"}, "atoms_within_3.5_Å_xyz": "H 0.00 0.00 0.00; In 1.46 0.39 -0.94; Ga -1.33 -0.59 1.60; Zn -0.98 2.12 -0.02; O -1.89 -1.39 0.03; O -1.35 1.27 1.74; O 0.90 2.48 -0.35; O 0.30 -1.30 2.39; O 2.70 -0.80 0.43; O 1.27 -1.59 -2.00; O -1.86 1.41 -1.73; In -0.66 -2.46 -1.73; O 0.84 1.17 -2.84; In 2.20 -0.40 2.40; O 1.64 1.69 2.50; Zn 2.38 -2.44 -0.56", "H's_wavenumbers_cm⁻¹": [1652, 714, 556], "highest_filled_Kohn–Sham_level_with_over_8%_on_H,_where_near_or_over_the_valence_edge_eV": {"r²SCAN": -0.91, "HSE06": -1.71, "DD-PBE0": -2.48, "HISS": -2.48, "HSE06, relaxed": -1.77}, "formation_energy_eV": {"r²SCAN": 1.25, "HSE06": 1.1, "DD-PBE0": 0.75, "HISS": 0.69, "HSE06, relaxed": 1.07}, "of_which_the_images'_correction_in_r²SCAN_eV": 0.11, "to_add_for_a_free_energy_eV": {"for its H, against 0.05 bar of H₂": {"100 °C": 0.29, "250 °C": 0.41}}}, {"charge": "−1", "searched_as": "a hydroxyl beside two trapped electrons", "starting_structures": "88, of which 55 gave electrons to the conduction band, 11 went to another place or bonding and 4 trapped their charge elsewhere in the film", "hydrogen_is": "a hydroxyl", "hydrogen": [{"nearest_O_Å": 0.979, "next_O_Å": 2.93, "between_those_O_Å": 3.19, "nearest_O's_metals": "In at 2.14 Å (6 O), In at 2.19 Å (6 O)", "Bader_charge_e": 0.49}], "trapped_electrons": {"of_the_highest_filled_level": "In with 3 O has 24% (and gains 0.88 e), Zn with 3 O has 11% (and gains 0.21 e)", "closest_of_those_metals": "In–Zn at 2.76 Å, against 3.19 in the perfect film"}, "from_the_chosen_site_Å": 3.22, "film's_change": {"furthest_move": "O by 2.86 Å", "move_over_0.5_Å": "8 O, 2 Zn, 1 In and 1 Ga", "bonds_broken": "7 In–O and 5 Zn–O", "bonds_made": "4 In–O and 3 Zn–O"}, "atoms_within_3.5_Å_xyz": "H 0.00 0.00 0.00; O 0.79 -0.53 0.24; Zn -0.13 2.11 0.71; In -2.22 0.78 -0.49; In 0.72 -2.23 -1.13; In 2.61 0.49 -0.22; O -0.29 -1.06 -2.72; O -0.78 -2.00 2.01; O -0.28 1.46 2.55; Ga -0.73 -0.35 2.87; O 1.81 2.40 0.47; O 1.97 1.36 -2.06; Zn 0.69 0.43 -3.19; O 2.72 -1.42 -1.42; O -1.05 -3.21 -0.78", "H's_wavenumbers_cm⁻¹": [3364, 946, 605], "trapped_electrons'_Kohn–Sham_level_eV": {"r²SCAN": -0.31, "HSE06": -0.88, "DD-PBE0": -1.61, "HISS": -1.36, "HSE06, relaxed": -0.95}, "formation_energy_eV": {"r²SCAN": 1.44, "HSE06": 1.17, "DD-PBE0": 0.82, "HISS": 0.71, "HSE06, relaxed": 1.14}, "of_which_the_images'_correction_in_r²SCAN_eV": 0.11, "relaxed_at_+1,_in_r²SCAN_at_the_lower_cutoff": {"over_the_form_given_at_+1_eV": 0.5, "film's_furthest_atom_from_its_first_place_Å": 1.09}}], "level_(+1/−1)_from_the_conduction_edge_eV": {"r²SCAN": 1.14, "HSE06": 1.01, "DD-PBE0": 0.66, "HISS": 0.63, "HSE06, relaxed": 0.98}, "that_level_with_each_form_at_−1_eV": {"searched as H⁻ on metal": {"r²SCAN": 1.14, "HSE06": 1.01, "DD-PBE0": 0.66, "HISS": 0.63, "HSE06, relaxed": 0.98}, "searched as a hydroxyl beside two trapped electrons": {"r²SCAN": 1.24, "HSE06": 1.04, "DD-PBE0": 0.69, "HISS": 0.64, "HSE06, relaxed": 1.01}}, "stable_charge_at_the_conduction_edge,_before_any_hop": {"r²SCAN": "+1", "HSE06": "+1", "DD-PBE0": "+1", "HISS": "+1", "HSE06, relaxed": "+1"}, "those_methods_agree_on_it": true, "note_on_the_runs": "A run of rough relaxations has up to four, with the time of all and the steps of the longest.", "run_times": ["rough r²SCAN relaxations of a search, in our DFT code, 31 runs (168 to 169 atoms): 65 to 537 s each on 8 vCPUs (AMD EPYC).", "relaxations with a learned potential, and not DFT, 2 runs (169 atoms): 7 to 8 s each on one shared H100.", "rough r²SCAN relaxations of a search, in our DFT code, 27 runs (168 to 169 atoms): 142 to 2,829 s each on 4 vCPUs (AMD EPYC, Intel Xeon).", "r²SCAN relaxation and single point, in our DFT code, 6 runs (168 to 169 atoms): 161 to 285 s each on 8 vCPUs (AMD EPYC, Intel Xeon).", "single points in HSE06, DD-PBE0, HISS, with the search for lower states, in our DFT code, 2 runs (169 atoms): 53 to 58 s each on one H100.", "HSE06 relaxation and single point, in our DFT code, 2 runs (169 atoms): 25 to 38 s each on one H100.", "r²SCAN force constants by finite differences, in our DFT code, 3 runs (169 atoms): 245 to 1,132 s each on 8 vCPUs (AMD EPYC, Intel Xeon).", "single points in HSE06, DD-PBE0, HISS, with the search for lower states, in our DFT code, 2 runs (168 to 169 atoms): 42 to 54 s each on one H200.", "HSE06 relaxation and single point, in our DFT code, 2 runs (168 to 169 atoms): 21 s each on one H200.", "the molecule H₂ in each method, in our DFT code (2 atoms): 46 s on one H200.", "single points in r²SCAN, HSE06, DD-PBE0, HISS, with the search for lower states, in our DFT code (168 atoms): 129 s on one H200.", "single points in HSE06, with the search for lower states, in our DFT code (168 atoms): 40 s on one H200."]}